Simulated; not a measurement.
{"formula": "ZnGa2Te4", "space_group": "P-42m", "property": "spin–orbit splittings at the band edges", "method": {"name": "r²SCAN with spin–orbit coupling", "program": "dft", "known_error": "In our tests on 11 semiconductors with no atom heavier than tellurium, r²SCAN's split-off energies were typically 5% under the measured ones (in Carrier and Wei, arXiv:cond-mat/0403409), while its gaps are usually too narrow, and its spin splittings have had only one test against measurement (Sakano et al., arXiv:1205.3005)."}, "notes": ["The bands, and so the gap, were made self-consistent with spin–orbit coupling, with no atom moved.", "Coordinates of k are in the reciprocal axes of the conventional cell.", "The remaining notes are on the crystal's structure and ground state.", "Without spin–orbit coupling, a narrow gap in r²SCAN+rVV10 of a compound of Sb, Te, Hg or Tl can be too wide as well as too narrow.", "With spin–orbit coupling a gap in r²SCAN+rVV10 is usually too narrow, so it needn't be nearer the real one than the gap without."], "caution": "The crystal's structure or ground state is in some doubt; see the notes after the results.", "values": {"r²SCAN_gap_without_the_coupling_eV": 1.03, "r²SCAN_gap_with_the_coupling_eV": 0.76, "valence_top_at": "Γ", "conduction_bottom_at": "near k = (0.5, 0.48, 0.5)", "valence_split_off_energy_eV": 0.82, "valence_spin_splitting_meV": 0, "valence_spin_splitting_coefficient_α_eV_Å": 0.19, "conduction_spin_splitting_meV": 37, "conduction_spin_splitting_coefficient_α_eV_Å": 0.85}, "measured": ["Measured on ZnGa2Te4 (phase not stated): band gap 1.35 eV (298 K, defect chalcopyrite structure uncertain).", "Measured on ZnGa2Te4 (phase not stated): band gap 1.35 eV (298 K, structure uncertain).", "Measured on ZnGa2Te4 (defect chalcopyrite, I-4): band gap 1.35 eV (298 K, structure assignment uncertain)."], "structure": {"cell": {"a": 5.906, "c": 6.006}, "sites": [["Zn", "1a", 0, 0, 0], ["Ga", "2f", 0.5, 0, 0.5], ["Te", "4n", 0.2679, 0.2679, 0.2324]], "relaxed_in": "r²SCAN+rVV10", "starting_structure": "a calculated one from the Alexandria database"}, "ground_state": {"method": "r²SCAN+rVV10", "program": "dft", "energy_above_hull_meV_per_atom": 7, "magnetic_order": "none"}, "notes_on_the_results": {"notes": ["Without the coupling, the valence edge at Γ has three levels within 127 meV. With it, the second pair of levels there lies 69 meV lower than the first, and the third 857 meV lower. That fits one threefold level which the crystal field has split, with a split-off energy of 816 meV, though the levels' orbitals weren't examined.", "Without the coupling, the conduction edge isn't a threefold level that lies clear of the other bands, so it gets no split-off energy.", "Spins at the valence edge: the band's two branches lie within 1 meV of each other. Near Γ they part by 2αk, with a linear coefficient α of 0.19 eV Å across [0 0 1] and next to nothing along it. The two branches carry next to no spin.", "Spins at the conduction edge: the band's two branches lie 37 meV apart. The edge lies 0.022 Å⁻¹ from A, where time reversal makes them meet, and 8.9 meV lower than the band there. Near A they part by 2αk, with a linear coefficient α of 0.85 eV Å across [0 0 1] and next to nothing along it. The two branches carry next to no spin.", "The remaining notes are on the crystal's structure and ground state.", "The crystal lies 7 meV per atom above another structure of this formula, one from the Materials Project in space group I-4."]}, "run_times": {"this_property": ["r²SCAN single point, 2 runs (7 atoms): 7 s (48 k-points) and 12 s (192 k-points) on 4 vCPUs (AMD EPYC).", "r²SCAN single point with band energies, 5 runs (7 atoms, 48 k-points): from 7 s (bands at 7 k-points) to 15 s (bands at 54 k-points) on 4 vCPUs (AMD EPYC), summing to 45 s.", "r²SCAN+SOC single point with band energies (7 atoms, 48 k-points, with a search for the band edges over many further k-points): 24 s on 16 vCPUs (AMD EPYC).", "Together these used 11 vCPU-minutes."]}}